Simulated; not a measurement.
{"formula": "Y2Mn12GaGe11", "space_group": "P6mm", "property": "relaxed structure and formation energy", "method": {"name": "r²SCAN", "program": "dft", "known_error": "On magnetic metals in our tests, it missed measured formation enthalpies by 0.08 eV per atom and volumes by 2% on average. Its competing phases and elements may have used any of our builds. Put on one zero, their energies agreed within 0.13 meV per atom in nine of ten, but about one magnetic run in fifty ended in another state."}, "notes": ["A learned potential took the relaxation's first steps, and DFT finished it. No distortion of lower symmetry was looked for, except any that an order of spins or orbitals brings, so the crystal may be unstable against one.", "The hull is built from a list of measured and predicted phases of these elements, in the same method. Most of those were relaxed by a learned potential and then loosely by DFT, which in a few left the potential's cell as it was.", "In our tests the cohesive energies of 22 transition metals missed by 0.4 eV per atom on average, and a compound carries its elements' errors in proportion.", "The states at the Fermi level are averaged over about 0.1 eV.", "A label such as Y1 counts that element's sites, in the structure's order.", "Our list of phases has no other structure of this formula, so none was compared.", "r²SCAN can give a metal moments that are too large, or that the real one lacks, and can choose the wrong order."], "structure": {"cell": {"a": 5.204, "c": 16.281}, "sites": [["Y", "1a", 0, 0, 0], ["Y", "1a", 0, 0, 0.4988], ["Mn", "3c", 0.5, 0, 0.1216], ["Mn", "3c", 0.5, 0, 0.3716], ["Mn", "3c", 0.5, 0, 0.6238], ["Mn", "3c", 0.5, 0, 0.8715], ["Ga", "1a", 0, 0, 0.1734], ["Ge", "1a", 0, 0, 0.3269], ["Ge", "1a", 0, 0, 0.671], ["Ge", "1a", 0, 0, 0.8264], ["Ge", "2b", "1/3", "2/3", 0.245], ["Ge", "2b", "1/3", "2/3", 0.498], ["Ge", "2b", "1/3", "2/3", 0.7478], ["Ge", "2b", "1/3", "2/3", 0.9969]], "relaxed_in": "r²SCAN", "before_relaxation": {"source": "a guess, made by putting other elements into another crystal's structure, and relaxing or resizing it with learned potentials", "space_group": "P6mm", "cell": {"a": 5.189, "c": 16.302}, "sites": [["Y", "1a", 0, 0, 0], ["Y", "1a", 0, 0, 0.4995], ["Mn", "3c", 0.5, 0, 0.1233], ["Mn", "3c", 0.5, 0, 0.3731], ["Mn", "3c", 0.5, 0, 0.6252], ["Mn", "3c", 0.5, 0, 0.873], ["Ga", "1a", 0, 0, 0.1733], ["Ge", "1a", 0, 0, 0.328], ["Ge", "1a", 0, 0, 0.6716], ["Ge", "1a", 0, 0, 0.827], ["Ge", "2b", "1/3", "2/3", 0.2476], ["Ge", "2b", "1/3", "2/3", 0.4992], ["Ge", "2b", "1/3", "2/3", 0.7493], ["Ge", "2b", "1/3", "2/3", 0.9983]]}}, "values": {"formation_energy_eV_per_atom": -0.275, "energy_above_hull_meV_per_atom": 52, "cohesive_energy_eV_per_atom": 3.83, "band_gap_eV": 0.0, "states_at_fermi_level_per_eV_per_atom": 0.33, "unenhanced_sommerfeld_coefficient_mJ_per_K2_per_mol_of_atoms": 0.78, "density_g_per_cm3": 7.42, "volume_Å3_per_atom": 14.68, "magnetic_order": "ferrimagnetic", "kind_of_order_is_decided_in_this_method": true, "net_moment_μB_per_formula_unit": 0.66, "dimensions_of_bonding": 3, "is_polar": true, "nearest_neighbours_Å": {"Ga–Ge": 2.5, "Mn–Ge": 2.51, "Ge–Ge": 2.53, "Y–Ge": 2.8, "Y–Ga": 2.82}, "neighbours": {"Y1": "1 Ga at 2.82 Å, 7 Ge (1 at 2.83 and 6 at 3.00 Å) and 12 Mn (6 at 3.27 and 6 at 3.34 Å)", "Y2": "8 Ge (2 at 2.80 and 6 at 3.00 Å) and 12 Mn (6 at 3.30 and 6 at 3.33 Å)", "Mn1": "4 Ge (2 at 2.51 and 2 at 2.53 Å), 4 Mn at 2.60 Å, 2 Ga at 2.74 Å and 2 Y at 3.27 Å", "Mn2, Mn3 and Mn4": "6 Ge at 2.51 to 2.71 Å, 4 Mn at 2.60 Å and 2 Y at 3.30 to 3.34 Å", "Ga": "7 Ge (1 at 2.50 and 6 at 3.22 Å), 6 Mn at 2.74 Å and 1 Y at 2.82 Å", "Ge1": "1 Ga at 2.50 Å, 6 Mn at 2.70 Å and 1 Y at 2.80 Å", "Ge2 and Ge3": "1 Ge at 2.53 Å, 6 Mn at 2.70 to 2.71 Å and 1 Y at 2.80 to 2.83 Å", "Ge4": "6 Mn (3 at 2.51 and 3 at 2.55 Å), 3 Ge at 3.00 Å and 3 Ga at 3.22 Å", "Ge5 and Ge7": "6 Mn at 2.53 to 2.55 Å, 3 Ge at 3.00 Å and 3 Y at 3.00 Å", "Ge6": "6 Mn (3 at 2.51 and 3 at 2.52 Å) and 3 Ge at 3.00 Å"}, "lowest_mixture_of_other_formulas": [{"formula": "Mn5Ge3", "space_group": "P6_3/mcm", "share_of_atoms": 0.431, "formation_energy_eV_per_atom": -0.193, "structure_is_from": "the Materials Project"}, {"formula": "YMn2Ge2", "space_group": "I4/mmm", "share_of_atoms": 0.385, "formation_energy_eV_per_atom": -0.588, "structure_is_from": "the Materials Project"}, {"formula": "Ge", "share_of_atoms": 0.108}, {"formula": "MnGa", "space_group": "P4/mmm", "share_of_atoms": 0.077, "formation_energy_eV_per_atom": -0.236, "structure_is_from": "the Materials Project"}], "energy_above_that_mixture_meV_per_atom": 52}, "notes_on_the_results": {"notes": ["The formation energy is relative to hcp Y (ferromagnetic in r²SCAN, unlike the real metal; the moments lower that metal by about 40 meV per Y atom), antiferromagnetic δ-Mn (lower in r²SCAN than its usual form), α-Ga and diamond Ge.", "The relaxed crystal is itself among the listed phases, one built by analogy with a form of Tm₂Mn₁₂GaGe₁₁."]}, "run_times": {"relaxation_and_ground_state": ["The learned potential PET-OMat, first guess at the structure, which DFT may not use (26 atoms): 8 s on 4 vCPUs (AMD EPYC).", "r²SCAN single point, 2 runs (26 atoms): 53 s (147 k-points, light settings) and 2.0 min (50 k-points, spin-polarised) on 4 vCPUs (Intel Xeon).", "r²SCAN single point, 85 runs (spin-polarised): from 18 s to 6.8 min (both of those: 26 atoms, 147 k-points, light settings) on 16 vCPUs, summing to 1.9 h.", "r²SCAN relaxation, 7 runs (spin-polarised): from 49 s (26 atoms, 147 k-points, 5 steps) to 5.5 min (26 atoms, 147 k-points, 11 steps) on 16 vCPUs (Intel Xeon), summing to 15 min.", "r²SCAN single point with band energies (26 atoms, 400 k-points, bands at 78 k-points, spin-polarised): 2.2 min on 16 vCPUs (Intel Xeon).", "Together these used 36 vCPU-hours."]}}